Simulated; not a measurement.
{"formula": "Mg4NiAg", "space_group": "P4/mmm", "property": "Bader charges", "method": {"name": "r²SCAN, with Bader's analysis of the density", "program": "our DFT code", "known_error": "In our tests on over 100 crystals, our DFT code's and VASP's mean charges of an element differed by 0.01 e in the median, and by about 0.3 e at most, in perchlorates, where our DFT code's match a calculation with all the electrons."}, "notes": ["Sites are numbered by element in the order of the structure's list, and are given only where an element's atoms differ by 0.05 e or more.", "A Bader charge is not an oxidation state: in a salt it's usually smaller, and in an alloy it also counts how the atoms share the space.", "Our own script averages the atoms' charges, and gives any maximum of the density on a bond between two like atoms of a non-metal or metalloid to those atoms.", "Electrons between the atoms, as in an electride, count as an atom's unless the density has a maximum there."], "values": {"mean_charges_e": {"Mg": 1.33, "Ni": -2.99, "Ag": -2.34}, "charges_of_unlike_sites_e": {"Mg1": 1.25, "Mg2": 1.42}, "mean_basin_volumes_Å3": {"Mg": 8.4, "Ni": 37.0, "Ag": 36.6}}, "structure": {"cell": {"a": 3.2, "c": 10.462}, "sites": [["Mg", "2g", 0, 0, 0.338], ["Mg", "2h", 0.5, 0.5, 0.134], ["Ni", "1a", 0, 0, 0], ["Ag", "1d", 0.5, 0.5, 0.5]], "relaxed_in": "r²SCAN", "starting_structure": "a calculated one from the Alexandria database"}, "ground_state": {"method": "r²SCAN", "program": "our DFT code", "energy_above_hull_meV_per_atom": 41, "magnetic_order": "none"}, "run_times": {"this_property": ["Our DFT code, r²SCAN single point with Bader charges (6 atoms, 968 k-points): 21 s on 4 vCPUs (AMD EPYC)."]}}